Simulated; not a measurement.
{"subject": "Diffusion of Ir along the Σ5 (310)[001] symmetric tilt boundary of Mo (bcc)", "series": ["Solutes and the host's own atoms diffusing along the Σ5 (310)[001] symmetric tilt boundary of Mo (bcc), in which the moving element changes", "Diffusion of Ir along grain boundaries of Mo (bcc), in which the boundary changes", "Diffusion of Ir along the Σ5 (310)[001] symmetric tilt boundary of metals, in which the host changes"], "method": "Plane-wave PAW r²SCAN, at a cutoff of 570 eV, with no spin–orbit coupling, zero-point energy, tunnelling or entropy. The periodic cell has 130 sites and one defect, 9.3 Å from its images. Its size is fixed, as are the atoms at its second boundary, 13.2 Å away. The perfect crystal's cell has 128 sites, and meshes that are about as dense. A learned potential proposed the defect's forms and the hops between them, some of several atoms at once, within about 4.5 Å of the boundary. An optimiser of ours then relaxed on r²SCAN's forces the forms that might be lowest, and the forms and saddles of the lowest routes, aiming at 0.03 eV/Å, on 5 k-points and with a Gaussian smearing of 0.25 eV. Those runs had no spin. Hops in which atoms pass from site to site in a ring round the cell were left out. Each relaxed hop was traced from end to end, in steps that move no atom by more than about 1 Å, so a short one may have no points but its ends and its top. No frequencies were calculated. Each energy is a single point on 26 k-points, with a search for lower electronic states, extrapolated from a smearing of 0.15 eV. There the program solves a few k-points and interpolates to the rest, and the search's trials take a coarser mesh. The other methods are such single points on r²SCAN's deciding structures, on 26 k-points, scaled to their own volume of Mo: PBEsol (330 eV, lengths × 0.9932) and RPBE (330 eV, lengths × 1.008). Lengths, charges and moments are r²SCAN's. A route is a chain of hops that carries Ir on without end, at least partly along the named direction, and its migration barrier is its highest point over that defect's lowest form. A guest and its vacancy or extra atom travel together, within about half the cell's width, so routes on which they part are left out. Each activation energy counts from the lowest state in its own cell, so where the boundary binds the mover it can have a higher one than the crystal and still carry more. An activation energy adds the cost of forming that defect from the lowest state of Ir in the same cell, with the host's atoms taken from or given to the perfect crystal.", "known_errors": "In random cases without a gap, a second search, twice as hard and on another potential, changed the easiest direction's value by 0.03 eV on average (2% of the mean value), and by over 0.1 eV in 4 of 32, and the other direction's by 0.02 eV on average (1% of the mean value), and by over 0.1 eV in 3 of 32. In tests, mostly of metals' grain boundaries, a new search in a cell of about twice the area changed the easiest direction's value by 0.15 eV on average (8% of the mean value), and by over 0.1 eV in 7 of 12, and the other direction's by 0.13 eV on average (6% of the mean value), and by over 0.1 eV in 3 of 11. One ordered boundary or interface at 0 K isn't a real one, which is more disordered and has many routes.", "lab_check": "This sort missed its lab check, of activation energies in metals. Differences between guests in one metal were off by 0.41 eV, or 148% of their measured size. Differences between metals' self-diffusion were off by 0.50 eV, or 54% of their measured size. Most guests' measurements are of the triple product, which includes segregation, and were compared with the route's top over the guest in the perfect crystal. The median of three of our higher-energy boundaries stood for a polycrystal. Each was taken in its easiest direction, though a real polycrystal needs the harder ones too.", "clean_boundary": {"method": "r²SCAN", "crystal": "bcc", "sigma": 5, "disorientation_deg": 36.87, "energy_J_m2": 1.835, "excess_volume_A": 0.24, "work_of_separation_J_m2": 4.91, "roomiest_hole_radius_A": 2.19, "roomiest_hole_radius_in_the_bulk_A": 1.76, "repeat_in_coincidence_cells": 1, "found_by": "A search of 1,734 trials on interatomic potentials, ranked by the learned PET-MAD, varied the grains' slide, the boundary's number of atoms and its repeat, at the crystal's composition. r²SCAN relaxed the lowest candidates, and this is the lowest of those that ended soundly, or the simplest that ties with it."}, "in_the_perfect_crystal": [{"defect": "Ir on a site", "searched": {"PET-MAD": {"starts": 5, "forms": 1}, "r²SCAN": {"forms": 1}}, "forms": [{"form": "A", "Ir": {"neighbours_A": {"Mo": [2.76, 2.76, 2.76, 2.76, 2.76, 2.76, 2.76, 2.76, 3.1, 3.11, 3.11, 3.11, 3.11, 3.11]}, "next_atom_beyond_those_A": 4.45, "Voronoi_volume_A3": 15.9, "from_the_nearest_Mo_site_A": 0.0, "Bader_charge_e": -1.39}, "over_the_lowest_form_eV": {"r²SCAN": 0.0}}], "lowest_form_over_the_lowest_state_of_Ir_here_eV": {"r²SCAN": 0.0, "PBEsol": 0.0, "RPBE": 0.0}}, {"defect": "Ir in place of Mo, with one Mo vacancy", "searched": {"PET-MAD": {"starts": 25, "forms": 5, "paths": 10}, "r²SCAN": {"forms": 2, "paths": 2, "further_tops_looked_at": 1}}, "forms": [{"form": "A", "Ir": {"neighbours_A": {"Mo": [2.73, 2.73, 2.73, 2.73, 2.75, 2.75, 2.75, 3.09, 3.09, 3.09, 3.13, 3.13, 3.13]}, "next_atom_beyond_those_A": 4.43, "Voronoi_volume_A3": 17.1, "from_the_nearest_Mo_site_A": 0.01, "Bader_charge_e": -1.34}, "emptiest_Mo_site_before_it_was_emptied": {"neighbours_A": {"Mo": [2.73, 2.73, 2.73, 2.73, 2.73, 2.73, 2.73, 2.73, 3.15, 3.15, 3.15, 3.15, 3.15, 3.15]}, "next_atom_beyond_those_A": 4.46, "Voronoi_volume_A3": 15.6}, "nearest_atom_to_that_site_now_A": 2.67, "Ir_to_that_A": 2.72, "over_the_lowest_form_eV": {"r²SCAN": 0.0}}, {"form": "B", "Ir": {"neighbours_A": {"Mo": [2.72, 2.72, 2.72, 2.72, 2.78, 2.78, 2.78, 2.78, 3.1, 3.11, 3.11, 3.11, 3.17]}, "next_atom_beyond_those_A": 4.39, "Voronoi_volume_A3": 16.1, "from_the_nearest_Mo_site_A": 0.04, "Bader_charge_e": -1.44}, "emptiest_Mo_site_before_it_was_emptied": {"neighbours_A": {"Mo": [2.73, 2.73, 2.73, 2.73, 2.73, 2.73, 2.73, 2.73, 3.15, 3.15, 3.15, 3.15, 3.15, 3.15]}, "next_atom_beyond_those_A": 4.46, "Voronoi_volume_A3": 15.6}, "nearest_atom_to_that_site_now_A": 2.71, "Ir_to_that_A": 3.11, "over_the_lowest_form_eV": {"r²SCAN": 0.31}}], "lowest_form_over_the_lowest_state_of_Ir_here_eV": {"r²SCAN": 2.52, "PBEsol": 2.48, "RPBE": 2.27}, "main_hops": [{"hop": 1, "between_forms": ["A", "A"], "atoms_that_move_A": [["Ir", 2.71]], "Ir_at_the_top": {"neighbours_A": {"Mo": [2.66, 2.66, 2.66, 2.66, 2.66, 2.66]}, "next_atom_beyond_those_A": 3.35, "Voronoi_volume_A3": 19.0, "Bader_charge_e": -1.11}, "top_over_its_two_ends_eV": {"r²SCAN": [1.16, 1.16]}, "top_over_the_lowest_form_eV": {"r²SCAN": 1.16}}, {"hop": 2, "between_forms": ["A", "B"], "atoms_that_move_A": [["Mo", 2.66]], "Mo_at_the_top": {"neighbours_A": {"Mo": [2.65, 2.65, 2.65, 2.65, 2.73], "Ir": [2.65]}, "next_atom_beyond_those_A": 3.26, "Voronoi_volume_A3": 19.2, "Bader_charge_e": 0.27}, "top_over_its_two_ends_eV": {"r²SCAN": [1.26, 0.95]}, "top_over_the_lowest_form_eV": {"r²SCAN": 1.26}}], "lowest_route_in_any_direction": {"hops_in_a_repeat": 5, "repeat_A": 2.74, "highest_hop": 2, "migration_barrier_eV": {"r²SCAN": 1.26, "PBEsol": 1.14, "RPBE": 1.09}}}, {"defect": "Ir as an interstitial, or on a site beside an interstitial Mo atom", "not_calculated": "The learned potential put this defect's forms, and any routes that it found, over 1 eV above another's."}], "at_the_boundary": [{"defect": "Ir on a site", "searched": {"PET-MAD": {"starts": 21, "forms": 5}, "r²SCAN": {"forms": 2}}, "forms": [{"form": "A", "Ir": {"height_A": 1.26, "neighbours_A": {"Mo": [2.53, 2.65, 2.65, 2.66, 2.75, 2.76, 3.0, 3.01, 3.06, 3.09, 3.15, 3.19]}, "next_atom_beyond_those_A": 3.48, "Voronoi_volume_A3": 16.3, "from_the_nearest_Mo_site_A": 0.13, "Bader_charge_e": -1.33}, "over_the_lowest_form_eV": {"r²SCAN": 0.0}}], "lowest_form_over_the_lowest_state_of_Ir_here_eV": {"r²SCAN": 0.0, "PBEsol": 0.0, "RPBE": 0.0}}, {"defect": "Ir in place of Mo, with one Mo vacancy", "not_calculated": "The learned potential put this defect's forms, and any routes that it found, over 1 eV above another's."}, {"defect": "Ir as an interstitial, or on a site beside an interstitial Mo atom", "searched": {"PET-MAD": {"starts": 156, "forms": 49, "paths": 1585}, "r²SCAN": {"forms": 8, "paths": 7, "further_tops_looked_at": 29}}, "forms": [{"form": "A", "Ir": {"height_A": 0.0, "neighbours_A": {"Mo": [2.42, 2.42, 2.54, 2.54, 2.6, 2.6, 2.63, 2.63, 2.9]}, "next_atom_beyond_those_A": 3.73, "Voronoi_volume_A3": 13.5, "from_the_nearest_Mo_site_A": 1.92, "Bader_charge_e": -1.48}, "over_the_lowest_form_eV": {"r²SCAN": 0.0}}, {"form": "B", "Ir": {"height_A": 0.54, "neighbours_A": {"Mo": [2.46, 2.47, 2.6, 2.64, 2.67, 2.7, 2.77, 2.8, 2.86, 3.03]}, "next_atom_beyond_those_A": 3.8, "Voronoi_volume_A3": 14.8, "from_the_nearest_Mo_site_A": 1.0, "Bader_charge_e": -1.36}, "Mo_atom_farthest_off_a_site": {"height_A": 0.17, "neighbours_A": {"Mo": [2.41, 2.47, 2.54, 2.69, 2.84, 2.98, 3.01], "Ir": [2.47]}, "next_atom_beyond_those_A": 3.11, "Voronoi_volume_A3": 15.5, "from_the_nearest_Mo_site_A": 1.57}, "Ir_to_that_A": 2.47, "host_atoms_well_off_their_sites": 1, "over_the_lowest_form_eV": {"r²SCAN": 0.04}}, {"form": "C", "Ir": {"height_A": 0.44, "neighbours_A": {"Mo": [2.44, 2.49, 2.56, 2.61, 2.63, 2.71, 2.85, 2.87, 2.9, 3.06]}, "next_atom_beyond_those_A": 3.44, "Voronoi_volume_A3": 14.8, "from_the_nearest_Mo_site_A": 1.39, "Bader_charge_e": -1.41}, "host_atoms_well_off_their_sites": 1, "over_the_lowest_form_eV": {"r²SCAN": 0.23}}, {"form": "D", "Ir": {"height_A": 1.27, "neighbours_A": {"Mo": [2.65, 2.66, 2.66, 2.68, 2.71, 2.75, 3.01, 3.04, 3.07, 3.11, 3.19, 3.27, 3.38]}, "next_atom_beyond_those_A": 3.94, "Voronoi_volume_A3": 16.7, "from_the_nearest_Mo_site_A": 0.12, "Bader_charge_e": -1.28}, "Mo_atom_farthest_off_a_site": {"height_A": 0.05, "neighbours_A": {"Mo": [2.43, 2.44, 2.48, 2.52, 2.81, 2.86, 2.87, 2.9]}, "next_atom_beyond_those_A": 3.37, "Voronoi_volume_A3": 15.8, "from_the_nearest_Mo_site_A": 1.61}, "Ir_to_that_A": 3.94, "host_atoms_well_off_their_sites": 3, "over_the_lowest_form_eV": {"r²SCAN": 0.38}}, {"form": "E", "Ir": {"height_A": 1.35, "neighbours_A": {"Mo": [2.53, 2.55, 2.55, 2.63, 2.76, 2.79, 2.87, 2.98, 3.02, 3.04, 3.07, 3.26]}, "next_atom_beyond_those_A": 4.05, "Voronoi_volume_A3": 15.6, "from_the_nearest_Mo_site_A": 0.47, "Bader_charge_e": -1.33}, "Mo_atom_farthest_off_a_site": {"height_A": 0.52, "neighbours_A": {"Mo": [2.42, 2.46, 2.61, 2.62, 2.63, 2.71, 2.84, 2.92, 2.97, 2.99]}, "next_atom_beyond_those_A": 3.41, "Voronoi_volume_A3": 14.8, "from_the_nearest_Mo_site_A": 1.36}, "Ir_to_that_A": 4.65, "host_atoms_well_off_their_sites": 2, "over_the_lowest_form_eV": {"r²SCAN": 0.42}}], "lowest_form_over_the_lowest_state_of_Ir_here_eV": {"r²SCAN": 1.58, "PBEsol": 1.52, "RPBE": 1.43}, "main_hops": [{"hop": 1, "between_forms": ["D", "C"], "atoms_that_move_A": [["Mo", 2.61], ["Mo", 1.73], ["Ir", 1.4], ["Mo", 0.95]], "Ir_at_the_top": {"height_A": 0.75, "neighbours_A": {"Mo": [2.54, 2.57, 2.64, 2.75, 2.86, 2.87, 2.9, 2.94, 2.95, 3.14]}, "next_atom_beyond_those_A": 3.29, "Voronoi_volume_A3": 16.5, "Bader_charge_e": -1.27}, "top_over_its_two_ends_eV": {"r²SCAN": [0.3, 0.44]}, "top_over_the_lowest_form_eV": {"r²SCAN": 0.68}}, {"hop": 2, "between_forms": ["E", "one that isn't listed"], "atoms_that_move_A": [["Mo", 1.82], ["Mo", 1.13], ["Ir", 0.9]], "Ir_at_the_top": {"height_A": 1.36, "neighbours_A": {"Mo": [2.49, 2.51, 2.59, 2.63, 2.74, 2.75, 2.91, 2.92, 3.02, 3.03, 3.03, 3.18]}, "next_atom_beyond_those_A": 4.07, "Voronoi_volume_A3": 15.2, "Bader_charge_e": -1.35}, "top_over_the_lowest_form_eV": {"r²SCAN": 0.75}}, {"hop": 3, "between_forms": ["D", "E"], "atoms_that_move_A": [["Mo", 2.45], ["Mo", 1.24], ["Mo", 0.96]], "Mo_at_the_top": {"height_A": 0.96, "neighbours_A": {"Mo": [2.48, 2.51, 2.52, 2.53, 2.56, 2.64], "Ir": [2.72]}, "next_atom_beyond_those_A": 3.1, "Voronoi_volume_A3": 15.3, "Bader_charge_e": -0.03}, "top_over_its_two_ends_eV": {"r²SCAN": [0.41, 0.37]}, "top_over_the_lowest_form_eV": {"r²SCAN": 0.79}}], "lowest_route_along_[001]": {"hops_in_a_repeat": 7, "repeat_A": {"[001]": 1.58, "[1-30]": 4.98}, "highest_hop": 3, "migration_barrier_eV": {"r²SCAN": 0.79, "PBEsol": 0.75, "RPBE": 0.75}}, "lowest_route_along_[1-30]": {"hops_in_a_repeat": 7, "repeat_A": {"[001]": 1.58, "[1-30]": 4.98}, "highest_hop": 3, "migration_barrier_eV": {"r²SCAN": 0.79, "PBEsol": 0.75, "RPBE": 0.75}}}], "result": {"in the perfect crystal": {"carried_in_r²SCAN_by": "Ir in place of Mo, with one Mo vacancy", "activation_energy_eV": {"r²SCAN": 3.78, "PBEsol": 3.62, "RPBE": 3.36}}, "along [001]": {"carried_in_r²SCAN_by": "Ir as an interstitial, or on a site beside an interstitial Mo atom", "activation_energy_eV": {"r²SCAN": 2.36, "PBEsol": 2.27, "RPBE": 2.17}}, "along [1-30]": {"carried_in_r²SCAN_by": "Ir as an interstitial, or on a site beside an interstitial Mo atom", "activation_energy_eV": {"r²SCAN": 2.36, "PBEsol": 2.27, "RPBE": 2.17}}, "segregation_energy_eV_negative_if_bound": {"r²SCAN": -0.85, "PBEsol": -0.83, "RPBE": -0.81}, "easiest_top_over_the_lowest_state_in_the_perfect_crystal_eV": {"r²SCAN": 1.52, "PBEsol": 1.45, "RPBE": 1.36}, "easiest_direction_less_the_perfect_crystal_eV": {"r²SCAN": -1.42, "PBEsol": -1.34, "RPBE": -1.18}, "agreement": "The methods agree on the sign. In r²SCAN, PBEsol and RPBE the activation energy is lower along the boundary. They span 0.24 eV, or 17% of the largest.", "with_the_segregation_energy_counted": {"about": "That difference plus the segregation energy is the change in the activation energy of the flux of Ir, while it's dilute and in equilibrium with the perfect crystal. A strongly bound one soon fills its sites, and then gains less.", "easiest_direction_less_the_perfect_crystal_eV": {"r²SCAN": -2.27, "PBEsol": -2.17, "RPBE": -2.0}, "agreement": "The methods agree on the sign. In r²SCAN, PBEsol and RPBE that flux has a lower activation energy along the boundary. They span 0.27 eV, or 12% of the largest."}, "log10_rates": {"about": "The common logarithm of (kT/h) exp(−E/kT), per second, with that activation energy as E. The prefactor is assumed, and entropies and correlation are left out, so it may be off by a few powers of ten.", "at_100_C": {"easiest direction": {"r²SCAN": -19.0, "PBEsol": -17.8, "RPBE": -16.4, "spread": 2.6}, "perfect crystal": {"r²SCAN": -38.2, "PBEsol": -36.0, "RPBE": -32.5, "spread": 5.7}}, "at_400_C": {"easiest direction": {"r²SCAN": -4.5, "PBEsol": -3.8, "RPBE": -3.1, "spread": 1.4}, "perfect crystal": {"r²SCAN": -15.2, "PBEsol": -14.0, "RPBE": -12.0, "spread": 3.2}}}}, "structures": {"of": "Ir as an interstitial, or on a site beside an interstitial Mo atom, at the boundary, relaxed in r²SCAN", "cell_A": [[7.8769, 4.9818, 0.0], [-7.8769, 4.9818, 0.0], [0.0, 0.0, 26.3914]], "boundary_at_z_A": 13.2, "symbols": "Mo Mo Mo Mo Mo Mo Mo Mo Mo Mo Mo Mo Mo Mo Mo Mo Mo Mo Mo Mo Mo Mo Mo Mo Mo Mo Mo Mo Mo Mo Mo Mo Mo Mo Mo Mo Mo Mo Mo Mo Mo Mo Mo Mo Mo Mo Mo Mo Mo Mo Mo Mo Mo Mo Mo Mo Mo Mo Mo Mo Mo Mo Mo Mo Mo Mo Mo Mo Mo Mo Mo Mo Mo Mo Mo Mo Mo Mo Mo Mo Mo Mo Mo Mo Mo Mo Mo Mo Mo Mo Mo Mo Mo Mo Mo Mo Mo Mo Mo Mo Mo Mo Mo Mo Mo Mo Mo Mo Mo Mo Mo Mo Mo Mo Mo Mo Mo Mo Mo Mo Mo Mo Mo Mo Mo Mo Mo Mo Mo Mo Ir", "lowest_form_A": [[-3.15, 9.43, 0.0], [-3.57, 6.48, 1.19], [-2.73, 6.48, 25.2], [0.0, 9.43, 0.0], [-0.42, 6.48, 1.19], [0.42, 6.48, 25.2], [1.58, 4.44, 0.0], [1.15, 1.5, 1.19], [2.0, 1.5, 25.2], [3.15, 9.43, 0.0], [2.73, 6.48, 1.19], [3.57, 6.48, 25.2], [6.3, 9.43, 0.0], [5.88, 6.48, 1.19], [6.72, 6.48, 25.2], [-1.88, 8.48, 2.1], [-1.9, 5.47, 3.09], [-3.46, 7.48, 4.09], [-1.87, 9.46, 5.07], [-1.86, 6.47, 6.06], [-3.43, 8.47, 7.04], [-3.43, 5.49, 8.05], [-1.83, 7.46, 9.02], [-0.26, 9.46, 10.03], [-3.38, 6.43, 11.03], [-1.88, 8.45, 11.96], [-1.61, 5.57, 13.2], [-1.2, 8.43, 14.41], [-2.89, 6.48, 15.36], [-2.86, 9.48, 16.36], [-1.29, 7.48, 17.36], [-2.88, 5.49, 18.36], [-2.86, 8.48, 19.33], [-1.28, 6.48, 20.34], [-1.28, 9.46, 21.32], [-2.85, 7.48, 22.3], [-4.4, 5.47, 23.3], [-1.27, 8.48, 24.3], [1.27, 8.48, 2.09], [1.25, 5.47, 3.09], [-0.3, 7.48, 4.09], [1.28, 9.46, 5.06], [1.28, 6.48, 6.06], [-0.28, 8.47, 7.06], [-0.28, 5.48, 8.07], [1.3, 7.47, 9.05], [2.88, 9.46, 10.04], [-0.26, 6.45, 11.07], [1.2, 8.45, 11.98], [1.58, 5.42, 13.19], [1.95, 8.45, 14.41], [0.29, 6.48, 15.33], [0.28, 9.47, 16.35], [1.85, 7.47, 17.34], [0.29, 5.5, 18.35], [0.29, 8.48, 19.33], [1.87, 6.48, 20.33], [1.88, 9.46, 21.33], [0.31, 7.48, 22.3], [-1.25, 5.47, 23.3], [1.88, 8.48, 24.3], [2.84, 3.5, 2.1], [2.83, 0.49, 3.09], [1.27, 2.5, 4.09], [2.85, 4.48, 5.07], [2.86, 1.49, 6.05], [1.29, 3.49, 7.06], [1.3, 0.49, 8.02], [2.88, 2.49, 9.0], [4.52, 4.54, 9.93], [1.31, 1.44, 10.9], [3.15, 3.63, 11.73], [3.21, 0.46, 13.18], [3.63, 3.52, 14.42], [1.84, 1.45, 15.48], [1.85, 4.5, 16.35], [3.43, 2.5, 17.36], [1.85, 0.5, 18.37], [1.86, 3.5, 19.33], [3.44, 1.5, 20.34], [3.45, 4.49, 21.32], [1.88, 2.5, 22.3], [0.32, 0.49, 23.3], [3.46, 3.5, 24.3], [4.42, 8.48, 2.1], [4.4, 5.47, 3.09], [2.84, 7.48, 4.09], [4.43, 9.46, 5.07], [4.43, 6.48, 6.05], [2.86, 8.47, 7.06], [2.86, 5.49, 8.05], [4.44, 7.48, 9.02], [6.01, 9.48, 10.03], [2.86, 6.47, 11.06], [4.35, 8.42, 11.98], [4.77, 5.57, 13.19], [5.04, 8.45, 14.44], [3.41, 6.45, 15.32], [3.42, 9.47, 16.36], [4.99, 7.46, 17.37], [3.43, 5.48, 18.33], [3.43, 8.47, 19.33], [5.01, 6.48, 20.33], [5.03, 9.46, 21.32], [3.46, 7.48, 22.3], [1.9, 5.47, 23.3], [5.03, 8.48, 24.3], [7.57, 8.48, 2.1], [7.56, 5.47, 3.09], [6.0, 7.48, 4.09], [7.58, 9.47, 5.07], [7.59, 6.48, 6.06], [6.01, 8.48, 7.06], [6.03, 5.49, 8.04], [7.6, 7.48, 9.04], [9.17, 9.47, 10.04], [6.04, 6.47, 11.04], [7.39, 8.5, 11.98], [7.82, 5.44, 13.2], [7.89, 8.61, 14.66], [6.54, 6.44, 15.36], [6.51, 9.52, 16.46], [8.15, 7.47, 17.39], [6.58, 5.49, 18.34], [6.58, 8.47, 19.35], [8.17, 6.47, 20.34], [8.18, 9.47, 21.32], [6.61, 7.48, 22.3], [5.05, 5.47, 23.3], [8.18, 8.48, 24.3], [1.58, 2.51, 13.19]], "top_of_the_easiest_route_A": [[-3.15, 9.43, 0.0], [-3.57, 6.48, 1.19], [-2.73, 6.48, 25.2], [0.0, 9.43, 0.0], [-0.42, 6.48, 1.19], [0.42, 6.48, 25.2], [1.58, 4.44, 0.0], [1.15, 1.5, 1.19], [2.0, 1.5, 25.2], [3.15, 9.43, 0.0], [2.73, 6.48, 1.19], [3.57, 6.48, 25.2], [6.3, 9.43, 0.0], [5.88, 6.48, 1.19], [6.72, 6.48, 25.2], [-1.9, 8.48, 2.1], [-1.92, 5.48, 3.09], [-3.49, 7.49, 4.09], [-1.92, 9.48, 5.07], [-1.92, 6.5, 6.06], [-3.5, 8.5, 7.04], [-3.51, 5.51, 8.02], [-1.91, 7.5, 9.02], [-0.34, 9.51, 10.03], [-3.57, 6.55, 10.89], [-1.97, 8.56, 11.93], [-2.26, 5.87, 12.85], [-1.1, 8.33, 14.36], [-2.76, 6.33, 15.41], [-2.76, 9.44, 16.31], [-1.22, 7.46, 17.39], [-2.81, 5.46, 18.4], [-2.79, 8.46, 19.32], [-1.22, 6.46, 20.35], [-1.23, 9.46, 21.31], [-2.81, 7.47, 22.3], [-4.38, 5.46, 23.31], [-1.25, 8.48, 24.29], [1.25, 8.48, 2.09], [1.23, 5.48, 3.09], [-0.34, 7.49, 4.09], [1.23, 9.48, 5.07], [1.23, 6.5, 6.06], [-0.35, 8.49, 7.06], [-0.35, 5.51, 8.06], [1.22, 7.49, 9.04], [2.78, 9.49, 10.04], [-0.37, 6.5, 11.09], [1.17, 8.43, 11.98], [1.83, 5.6, 13.27], [2.04, 8.46, 14.4], [0.44, 6.53, 15.51], [0.35, 9.45, 16.34], [1.95, 7.44, 17.38], [0.38, 5.46, 18.38], [0.36, 8.46, 19.34], [1.93, 6.45, 20.34], [1.92, 9.45, 21.33], [0.34, 7.47, 22.3], [-1.23, 5.46, 23.31], [1.9, 8.47, 24.3], [2.83, 3.5, 2.1], [2.81, 0.49, 3.09], [1.23, 2.51, 4.09], [2.81, 4.5, 5.07], [2.8, 1.51, 6.05], [1.22, 3.52, 7.07], [1.22, 0.52, 8.04], [2.78, 2.53, 9.0], [4.38, 4.56, 9.99], [1.23, 1.5, 11.0], [2.84, 3.57, 11.91], [2.95, 0.63, 13.1], [3.82, 3.39, 14.31], [2.03, 1.32, 15.5], [1.91, 4.41, 16.26], [3.54, 2.47, 17.36], [1.91, 0.47, 18.38], [1.93, 3.47, 19.31], [3.5, 1.48, 20.34], [3.5, 4.47, 21.32], [1.92, 2.49, 22.29], [0.35, 0.48, 23.3], [3.48, 3.49, 24.3], [4.41, 8.48, 2.1], [4.38, 5.48, 3.09], [2.81, 7.49, 4.09], [4.38, 9.48, 5.06], [4.38, 6.5, 6.06], [2.79, 8.5, 7.06], [2.8, 5.52, 8.04], [4.37, 7.52, 9.02], [5.91, 9.51, 10.04], [2.84, 6.51, 11.02], [4.29, 8.47, 12.0], [4.78, 5.63, 13.22], [-0.47, 4.67, 14.16], [3.5, 6.39, 15.37], [3.51, 9.4, 16.44], [5.07, 7.41, 17.35], [3.5, 5.44, 18.32], [3.51, 8.44, 19.35], [5.08, 6.45, 20.33], [5.07, 9.45, 21.33], [3.49, 7.46, 22.3], [1.92, 5.46, 23.3], [5.05, 8.47, 24.3], [7.56, 8.48, 2.1], [7.53, 5.48, 3.09], [5.96, 7.49, 4.09], [7.53, 9.48, 5.07], [7.53, 6.49, 6.06], [5.95, 8.5, 7.06], [5.95, 5.51, 8.04], [7.52, 7.5, 9.02], [9.08, 9.51, 10.05], [5.97, 6.51, 11.0], [7.43, 8.46, 11.89], [7.82, 5.44, 13.15], [9.02, 7.76, 13.78], [6.65, 6.53, 15.25], [6.62, 9.43, 16.55], [8.24, 7.46, 17.31], [6.65, 5.47, 18.31], [6.66, 8.44, 19.36], [8.22, 6.46, 20.32], [8.23, 9.45, 21.33], [6.65, 7.46, 22.3], [5.07, 5.46, 23.3], [8.2, 8.47, 24.3], [4.96, 8.5, 14.46]]}, "run_times": ["search for forms and paths on the learned potential PET-MAD, 21 runs (127 to 131 atoms): 1 to 1,990 s each on 8 vCPUs (AMD EPYC 9755, AMD EPYC 9845).", "search for forms and paths on the learned potential PET-MAD, 2 runs (129 to 131 atoms): 1,859 to 6,183 s each on 16 vCPUs (AMD EPYC 9755).", "force constants on the learned potential PET-MAD, from which DFT's optimiser starts, 8 runs (130 to 131 atoms): 47 to 144 s each on 8 vCPUs (AMD EPYC 9755).", "r²SCAN relaxations of forms, paths and saddles in the DFT code, 16 runs (130 to 131 atoms): 13 to 159 s each on one H100.", "r²SCAN single point, with a search for lower electronic states, in the DFT code, 15 runs (127 to 131 atoms): 46 to 65 s each on one H100.", "PBEsol stresses of the perfect crystal, for its lattice, in the DFT code (1 atoms): 5 s on 16 vCPUs (AMD EPYC).", "PBEsol single point, with a search for lower electronic states, in the DFT code, 8 runs (127 to 131 atoms): 21 to 37 s each on one H100.", "RPBE stresses of the perfect crystal, for its lattice, in the DFT code (1 atoms): 4 s on 16 vCPUs (AMD EPYC).", "RPBE single point, with a search for lower electronic states, in the DFT code, 8 runs (127 to 131 atoms): 16 to 31 s each on one H100.", "PBEsol single point, with a search for lower electronic states, in the DFT code, 2 runs (128 to 130 atoms): 200 to 306 s each on 16 vCPUs (AMD EPYC).", "RPBE single point, with a search for lower electronic states, in the DFT code, 2 runs (128 to 130 atoms): 136 to 324 s each on 16 vCPUs (AMD EPYC).", "r²SCAN relaxations of forms, paths and saddles in the DFT code, 6 runs (127 to 128 atoms): 240 to 990 s each on 16 vCPUs (AMD EPYC 9755, Intel Xeon 6975P-C).", "r²SCAN single point, with a search for lower electronic states, in the DFT code (128 atoms): 310 s on 16 vCPUs (AMD EPYC)."]}